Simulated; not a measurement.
{"formula": "CdSe", "space_group": "F-43m", "property": "point defect", "of": {"defect": "Y on Cd's site"}, "method": {"name": "HSE06 supercell at one k-point, with the atoms held where r²SCAN+rVV10 left them after a search in PBEsol, and corrected for its size", "program": "VASP 6.6.1, with our DFT code for the band gap and the permittivities, and pydefect 0.10.1 for the correction", "known_error": "Twenty donors' levels were 0.13 eV from measured ones on average, but the eight deeper than 0.1 eV were 0.3 off and the worst 1.2."}, "notes": ["Charges from +1 to −1 were calculated, in a supercell of 54 atoms whose images lie 12.9 Å apart. There, at one mean-value k-point, away from Γ, VASP relaxed seven defect structures with PBEsol, and then, with r²SCAN+rVV10, the best at each charge that the defect held. A relaxation stops, often at its first step in the second functional, once it is predicted to gain under 4 meV more in the first or 8 meV in the second, and that gain is counted. One that runs out of steps may have up to 50 meV left. The size correction (after Kumagai and Oba) uses a static permittivity of 9.9.", "A DX centre isn't ruled out, since the search has missed that deep state of charge −1 in other such donors. Only the nearest neighbours are listed, so longer bonds may be left out.", "A shallow level's depth isn't the hybrid's own, since the model takes its mass and permittivity from the study in r²SCAN."], "caution": "Some of these results are doubtful; see the notes after them.", "structure": {"cell": {"a": 6.101}, "sites": [["Cd", "4a", 0, 0, 0], ["Se", "4c", 0.25, 0.25, 0.25]], "relaxed_in": "r²SCAN+rVV10", "starting_structure": "a calculated one from the Materials Project"}, "values": {"host_band_gap_eV": 1.52, "stable_charges": [1, 0], "transition_levels": [{"charges": "+1/0", "above_valence_band_eV": 1.51, "below_conduction_band_eV": 0.01, "kind": "shallow donor"}]}, "ground_state": {"method": "r²SCAN+rVV10", "program": "our DFT code", "energy_above_hull_meV_per_atom": 0, "magnetic_order": "none"}, "notes_on_the_results": {"notes": ["VASP then ran HSE06 on two of the defect's structures and on the perfect cell, with the atoms held. Those are the states that were stable in r²SCAN or might become so, and the hybrid hasn't tested any other charge. The valence-band top is the perfect cell's highest level, moved by r²SCAN's step from its k-point to the true top, and the gap of 1.5 eV is HSE06's by our DFT code.", "As the Fermi level rises through the gap, the defect's charge goes from +1 to 0. (+1/0) is shallow: no deeper state of its electron was found, and a hydrogen-like model with a calculated band mass of 0.11 free-electron masses binds it by roughly 0.015 eV. No negative state was found to be stable in the gap.", "Counting from the valence-band top, the study from r²SCAN+rVV10's energies, in the same gap, has (+1/0) shallow, about 0.015 eV from the conduction-band bottom by a hydrogen-like model.", "At a charge of +1, it has 4 Se at 2.72 Å, where Cd had 4 Se at 2.64 Å.", "In HSE06 some of the charge is in a band at a charge of 0, so that state is left out.", "These further numbers aren't settled. A state at a charge of 0 isn't counted, since some of the charge is in a band. If it is counted, then by HSE06's own states, at +1 and 0, (+1/0) lies 0.92 eV inside the conduction band. The energy of so spread an electron depends on the cell. At its one k-point, the perfect crystal's lowest empty level lies 1.16 eV above the conduction-band bottom, and the electron gains up to 0.09 eV by exchange with itself.", "The remaining notes are on the crystal's structure and ground state.", "At its size, the gap in r²SCAN+rVV10 is typically 20 to 40% too narrow, by our tests, and can be under half the real one."]}, "run_times": {"this_property": ["Our DFT code, r²SCAN single point, 2 runs (2 atoms): 3 s (6×6×6 k-mesh) and 4 s (9×9×9 k-mesh) on 4 vCPUs (Intel Xeon).", "Our DFT code, r²SCAN single point with band energies, 3 runs (2 atoms): from 3 s (6×6×6 k-mesh, bands at 2 k-points) to 4 s (7×7×7 k-mesh, bands at 4 k-points) on 4 vCPUs, summing to 11 s.", "Our DFT code, HSE06 single point with band energies (2 atoms, 7×7×7 k-mesh, bands at 1 k-point): 12 s on 16 vCPUs (AMD EPYC).", "Our DFT code, r²SCAN DFPT Γ-point phonons, permittivity and Born charges with their ground state (2 atoms, 7×7×7 k-mesh, 10×10×10 k-mesh for the density and further k-points of its own for the field's response): 19 s on 4 vCPUs (AMD EPYC).", "pydefect, finite-size charge corrections, 7 runs: 2 to 3 s each on 4 vCPUs (AMD EPYC), summing to 19 s.", "Its runs, timed or not, include those on the perfect crystal, and the semilocal search for the defect's structures."]}}